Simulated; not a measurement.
{"formula": "CaCuAuSi2", "space_group": "I-4m2", "property": "Bader charges", "method": {"name": "r²SCAN, with Bader's analysis of the density", "program": "our DFT code", "known_error": "In our tests on over 100 crystals, our DFT code's and VASP's mean charges of an element differed by 0.01 e in the median, and by about 0.3 e at most, in perchlorates, where our DFT code's match a calculation with all the electrons."}, "notes": ["A Bader charge is not an oxidation state: in a salt it's usually smaller, and in an alloy it also counts how the atoms share the space.", "Our own script averages the atoms' charges, and gives any maximum of the density on a bond between two like atoms of a non-metal or metalloid to those atoms.", "Electrons between the atoms, as in an electride, count as an atom's unless the density has a maximum there.", "The values leave out spin–orbit coupling."], "values": {"mean_charges_e": {"Ca": 1.41, "Cu": -0.09, "Au": -1.15, "Si": -0.09}, "mean_basin_volumes_Å3": {"Ca": 13.2, "Cu": 14.7, "Au": 23.7, "Si": 17.8}}, "structure": {"cell": {"a": 4.159, "c": 10.086}, "sites": [["Ca", "2a", 0, 0, 0], ["Cu", "2c", 0, 0.5, 0.25], ["Au", "2d", 0, 0.5, 0.75], ["Si", "4e", 0, 0, 0.3846]], "relaxed_in": "r²SCAN", "starting_structure": "a calculated one from the Open Quantum Materials Database"}, "ground_state": {"method": "r²SCAN", "program": "our DFT code", "energy_above_hull_meV_per_atom": 1, "magnetic_order": "none"}, "run_times": {"this_property": ["Our DFT code, r²SCAN single point with Bader charges (5 atoms, 972 k-points): 18 s on 4 vCPUs (AMD EPYC)."]}}